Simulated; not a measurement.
{"formula": "Ti3C", "space_group": "Immm", "property": "plasma frequency and Fermi velocity", "method": {"name": "r²SCAN", "program": "The DFT code and BoltzTraP2 26.3.1", "known_error": "In our tests on 28 metals, its plasma frequencies missed the measured ones by 13% in the median and were mostly too high, most of all in the magnets Fe and FeSn, at 1.7 and 2.6 times the measured."}, "notes": ["BoltzTraP2 interpolated the bands from 578 irreducible k-points. The sums over the Fermi surface are at 300 K, without spin–orbit coupling. The plasma frequency is Drude's, unscreened. All electrons are taken to have one mean free path λ, which isn't calculated. Correlations that make electrons heavier are left out."], "values": {"plasma_frequency_eV": 3.49, "rms_fermi_velocity_1e5_m_per_s": 2.73, "resistivity_times_mean_free_path_1e-16_ohm_m2": 11.7, "lowest_plasma_frequency_eV": 3.04, "highest_plasma_frequency_eV": 4.22, "resistivity_times_mean_free_path_along_best_axis_1e-16_ohm_m2": 8.18, "resistivity_times_mean_free_path_along_worst_axis_1e-16_ohm_m2": 15.4}, "structure": {"cell": {"a": 3.083, "b": 4.171, "c": 9.084}, "sites": [["Ti", "2a", 0, 0, 0], ["Ti", "4i", 0, 0, 0.343], ["C", "2d", 0.5, 0, 0.5]], "relaxed_in": "r²SCAN", "starting_structure": "a calculated one from the Open Quantum Materials Database"}, "ground_state": {"method": "r²SCAN", "program": "dft", "energy_above_hull_meV_per_atom": 80, "magnetic_order": "none"}, "notes_on_the_results": {"notes": ["The plasma frequency is 4.22 eV along a, 3.07 along b and 3.04 along c, with a root mean square of 3.49. On their own k-mesh, these sums have 0.92 states per eV and atom at the Fermi level.", "The resistivity times λ is 8.18 × 10⁻¹⁶ Ω m² along a, 14.4 along c and 15.4 along b, with a harmonic mean of 11.7."]}, "run_times": {"this_property": ["r²SCAN single point with band energies, 3 runs (4 atoms, 960 k-points): from 10 s (bands at 192 k-points) to 18 s (bands at 578 k-points) on 4 vCPUs (AMD EPYC), summing to 42 s.", "BoltzTraP2, band interpolation and Boltzmann transport, 2 runs (4 atoms, 3 bands): 3 s (192 irreducible k-points) and 5 s (578 irreducible k-points) on 4 vCPUs (AMD EPYC).", "Together these used 3.3 vCPU-minutes."]}}